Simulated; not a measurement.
{"film": "amorphous ZrO₂", "guest": "Ca", "method": "Plane-wave PAW DFT in our DFT code, at Γ, in fixed periodic cells with one added atom of the guest. Many starts were proposed by a learned potential, and r²SCAN found every structure here, with a cutoff of 330 eV, coarse grids and a held total spin. Energies are single points at those structures, with a free spin and the program's search for lower electronic states, in r²SCAN, r²SCAN+rVV10 and PBEsol at 570 eV, and in HSE06 and DD-PBE0 at 510 eV. (The cutoffs are smooth, and the program's warnings quote their upper ends, 10% higher.) Another method may prefer another site, spin or path than r²SCAN's. DD-PBE0 is PBE0 with 1/ε∞ of exact exchange, here 0.22. A full shell with a wide gap was tested for a magnetic state only in r²SCAN. There is no spin–orbit coupling, and no thermal or zero-point term. A cell's highest filled and lowest empty Kohn–Sham levels are given where they lie at the guest, shifted for its images, which can put them outside the gap.", "cells": "The film is modelled by 6 periodic cells, with no surface, which were chosen from 12 for a low energy and a wide gap. First the learned potential PET-MAD-S 1.6 quenched them from the melt at a median rate of about 70 K/ps, with springs to keep hot anions from pairing. r²SCAN, in an earlier build of our DFT code, then aged each by keeping whichever of over 100 local disturbances lowered it, and r²SCAN+rVV10 relaxed it to zero stress. This record uses 3 of them.", "check_against_measurements": "We found no measured energy of solution or charge level to check these against. Ten ions' bonds in silica, two silicate glasses and As₂Se₃ were a mean of 3.7% from those in X-ray absorption, and mostly too long, which missed our mark of 3%. The measured ions have compensating charges nearby, which these lack, and six are in a glass of another composition.", "known_errors": "Cells scatter by a median 0.14 eV, and in 10 trials another seed's first search moved the stablest energy by a mean of 0.15 eV (each about 6% of a typical one), and at worst by 0.65 eV. In cells four times as large, 9 energies at charge +1 moved by a mean of 0.02 eV (about 1%), 16 at +2 by 0.10 eV (2%), and 10 at higher charges by 0.25 eV (5%), and at worst by 0.53 eV. About a tenth of charged sites have a potential that is centred away from the guest, and can be further off. VASP's r²SCAN, at the same structures, differed from 21 energies of solution by a mean of 0.04 eV (1.5%). A search twice as hard found a site over 0.1 eV lower for 16 of 81 charges, and ended that much higher for 3. Real films have rarer and deeper sites, and other defects, than a few small cells do, and their density may differ.", "film_alone": {"atoms_in_a_cell": {"O": 72, "Zr": 36}, "density_g_per_cm3": 5.51, "r²SCAN_permittivity_at_Γ_as_a_median_of_three_cells": {"static": 21.48, "optical": 4.61}, "gap_at_Γ_eV": {"r²SCAN": 4.1, "r²SCAN+rVV10": 4.09, "PBEsol": 3.59, "HSE06": 5.17, "DD-PBE0": 5.66}}, "definitions": "An energy of solution is that of moving one atom from its own crystal (fcc Ca, relaxed in each semilocal method on a dense mesh), or from the vacuum, to the lowest site found in a cell. Any electrons go to or from the middle of that method's gap. A real contact sets another Fermi level, and each eV higher adds the charge × 1 eV, so a negative energy needn't mean that the metal dissolves. A charge is the whole cell's, and needn't be the guest's oxidation state. Its images are corrected by Kumagai and Oba's scheme. Charges from 0 to +2 were tried. A learned potential relaxed over 100 starts in a cell, in its voids and its bonds, and at each charge r²SCAN relaxed the lowest few and some others. In cell 1 r²SCAN also started from low sites found there for Ru, W and Rh. In cell 2 r²SCAN also started from low sites found there for Sn, Au and Ru. In cell 3 r²SCAN also started from low sites found there for Ir, Au and Co. The guest replaces no atom, so a slow reaction with the film could end lower. A charge has values only if r²SCAN leaves no loose electron, hole or spin in the film in at least half of the cells, though the film's own bonds may take up or give a pair of electrons. A level under 0 or over the gap lies in a band. Two of the film's atoms count as bonded up to 0.33 Å over their covalent radii's sum, unless both are Si, Ge, B or P and they share two or more N, O or C neighbours. A bond is listed as broken or made only if their distance also changes by over 0.5 Å, and a metal's contacts with metals, Si or Ge aren't listed.", "stablest_charge_at_mid-gap": {"r²SCAN": "+2", "r²SCAN+rVV10": "+2", "PBEsol": "+2", "HSE06": "+2", "DD-PBE0": "+2"}, "its_mean_energy_of_solution_eV": {"from_its_crystal": {"r²SCAN": -4.79, "r²SCAN+rVV10": -5.03, "PBEsol": -4.63}, "from_the_free_atom": {"r²SCAN": -6.89, "r²SCAN+rVV10": -7.27, "PBEsol": -6.74, "HSE06": -6.69, "DD-PBE0": -6.65}}, "methods_agree_on": {"the_sign_from_its_crystal": true, "the_sign_from_the_free_atom": true}, "by_charge": {"+2": {"mean_from_its_crystal_eV": {"r²SCAN": -4.79, "r²SCAN+rVV10": -5.03, "PBEsol": -4.63}, "mean_from_the_free_atom_eV": {"r²SCAN": -6.89, "r²SCAN+rVV10": -7.27, "PBEsol": -6.74, "HSE06": -6.69, "DD-PBE0": -6.65}, "r²SCAN_lowest_sites": {"cell 1": {"from_its_crystal_eV": -4.18, "the_same_in_VASP_6.6.1_eV": -4.2, "charge_correction_in_that_eV": 0.39, "film's_bonds_changed": "none", "neighbours_Å": "O 2.18, O 2.26, O 2.27, O 2.29, O 2.34, O 2.57, O 2.86", "guest's_Bader_charge_e": 1.54, "cell's_moment_μB": 0, "atoms_within_3.6_Å_of_the_guest_xyz": "O -0.86 1.79 -0.91; O -1.48 -1.70 -0.02; O 1.45 -1.49 0.92; O -1.53 0.56 1.62; O -0.27 -0.35 -2.30; O 2.00 0.98 1.28; O 2.20 1.32 -1.26; Zr 3.04 -0.48 0.02; Zr -2.03 2.51 0.65; Zr 0.03 -3.28 0.30; Zr -2.29 0.43 -2.36; Zr -2.42 -1.38 1.88; Zr 0.81 3.04 -1.24; O 0.69 -2.87 -1.66; O 2.69 -1.10 -1.88; Zr 1.94 -0.44 2.87; O -3.27 1.13 -0.59; Zr 1.65 0.39 -3.09"}, "cell 2": {"from_its_crystal_eV": -5.48, "charge_correction_in_that_eV": 0.39, "film's_bonds_changed": {"made": {"Zr–O": 1}}, "neighbours_Å": "O 2.28, O 2.29, O 2.29, O 2.33, O 2.40, O 2.44", "guest's_Bader_charge_e": 1.58, "cell's_moment_μB": 0, "atoms_within_3.6_Å_of_the_guest_xyz": "O -1.04 1.85 0.83; O -1.68 -1.31 -0.84; O 0.47 -0.72 2.13; O 2.27 -0.50 0.01; O 0.57 -0.59 -2.25; O 1.04 1.90 -1.12; Zr 2.47 -0.44 2.10; Zr -1.54 -0.84 -2.78; O 2.41 1.76 1.51; Zr -0.27 3.33 -0.41; Zr 2.39 -1.67 -1.74; O 0.88 -3.04 -1.31; Zr 3.14 1.48 -0.63"}, "cell 3": {"from_its_crystal_eV": -4.7, "charge_correction_in_that_eV": 0.18, "film's_bonds_changed": {"broken": {"Zr–O": 12}, "made": {"Zr–O": 11}}, "neighbours_Å": "O 2.15, O 2.18, O 2.33, O 2.35, O 2.39, O 2.40", "guest's_Bader_charge_e": 1.57, "cell's_moment_μB": 0, "atoms_within_3.6_Å_of_the_guest_xyz": "O 1.04 -0.05 1.88; O 1.62 -1.24 -0.77; O -1.59 0.87 1.47; O -0.20 0.00 -2.35; O -0.89 -1.91 1.14; O 0.33 2.29 -0.64; Zr -1.39 1.85 -1.84; Zr 0.70 -2.09 -2.37; O -2.98 0.54 -1.30; Zr -0.12 1.24 3.10; Zr 0.70 -2.01 2.67; Zr -2.55 -0.81 2.16"}}}}, "charges_with_no_value": {"0": "In r²SCAN an electron lies in the film, away from the guest, in most or all of the cells.", "+1": "In r²SCAN an electron lies in the film, away from the guest, in most or all of the cells."}, "run_times": ["relaxations with a learned potential, and not DFT, 18 runs (109 atoms): 5 to 23 s each on one shared H100.", "relaxations at each charge, in r²SCAN at the searches' cutoff, in our DFT code, 3 runs (109 atoms): 733 to 786 s each on 8 vCPUs (AMD EPYC 9755).", "relaxations at each charge, in r²SCAN at the searches' cutoff, in our DFT code, 4 runs (109 atoms): 1 to 290 s each on 4 vCPUs (AMD EPYC 9755).", "single points in r²SCAN, then r²SCAN+rVV10, then PBEsol, with the search for lower states, in our DFT code, 6 runs (108 to 109 atoms): 92 to 156 s each on 8 vCPUs (AMD EPYC, AMD EPYC 9755).", "single points in HSE06, then DD-PBE0, with the search for lower states, in our DFT code, 3 runs (108 atoms): 14 to 18 s each on one H200.", "relaxations of the film with the guest taken out, in r²SCAN at the searches' cutoff, in our DFT code, 3 runs (108 atoms): 47 to 147 s each on 4 vCPUs (AMD EPYC, AMD EPYC 9755).", "single points in HSE06, then DD-PBE0, with the search for lower states, in our DFT code, 2 runs (109 atoms): 15 to 21 s each on one H100.", "single points in HSE06, then DD-PBE0, with the search for lower states, in our DFT code (109 atoms): 248 s on 16 vCPUs (Intel Xeon 6975P-C).", "single points in r²SCAN, with the search for lower states, in our DFT code (108 atoms): 110 s on 8 vCPUs (Intel Xeon).", "the free atom in r²SCAN, in our DFT code (1 atoms): 54 s on 8 vCPUs (AMD EPYC).", "the free atom in r²SCAN+rVV10, in our DFT code (1 atoms): 56 s on 8 vCPUs (AMD EPYC).", "the free atom in PBEsol, in our DFT code (1 atoms): 7 s on 8 vCPUs (AMD EPYC).", "the free atom in HSE06, in our DFT code (1 atoms): 33 s on 8 vCPUs (AMD EPYC).", "the free atom in DD-PBE0, in our DFT code (1 atoms): 33 s on 8 vCPUs (AMD EPYC).", "the guest's own crystal, relaxed in r²SCAN, in our DFT code (1 atoms): 35 s on 8 vCPUs (AMD EPYC).", "the guest's own crystal, relaxed in r²SCAN+rVV10, in our DFT code (1 atoms): 47 s on 8 vCPUs (AMD EPYC).", "the guest's own crystal, relaxed in PBEsol, in our DFT code (1 atoms): 14 s on 8 vCPUs (AMD EPYC)."]}